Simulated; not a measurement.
{"formula": "MnTiO3", "space_group": "R-3c", "property": "effective masses", "method": {"name": "r²SCAN+U without spin–orbit coupling or phonons, as the bare bands' conductivity masses, averaged over each edge's carriers at 300 K", "program": "The DFT code and BoltzTraP2 26.3.1"}, "notes": ["A carrier's mass is the harmonic mean over directions.", "The distance to the next band is the least at one k-point, among the states within 0.1 eV of the edge.", "The masses are averaged over magnetic domains.", "The moments are held in their order, which a real crystal may have lost at 300 K. Another order, even of nearly the same energy, can halve or double a heavy mass.", "These masses can depend strongly on the U, and with the same U two codes differed by a quarter in one of our tests. Real carriers in such a crystal may hop as small polarons, which are left out.", "The remaining notes are on the crystal's structure and ground state.", "In our tests on oxides of divalent Mn or Ni, the gap in r²SCAN with a U was mostly too narrow, by up to 1.8 eV.", "r²SCAN+U can choose the wrong magnetic order, or give one to a crystal that really has none."], "caution": "Some of these results are doubtful; see the notes after them.", "values": {"electron_mass_mₑ": 1.2, "electron_masses_by_direction_mₑ": {"in the ab plane": 1.3, "along c": 1.1}, "electron_density_of_states_mass_mₑ": 4.9, "effective_density_of_conduction_states_at_300_K_per_cm3": 2.7e+20, "distance_to_the_next_conduction_band_of_its_spin_eV": 0.0, "hole_mass_mₑ": 6.3, "hole_masses_by_direction_mₑ": {"in the ab plane": 6.1, "along c": 6.6}, "hole_density_of_states_mass_mₑ": 8.3, "effective_density_of_valence_states_at_300_K_per_cm3": 6e+20, "distance_to_the_next_valence_band_of_its_spin_eV": 0.04}, "structure": {"cell": {"a": 5.254, "c": 13.3}, "sites": [["Mn", "6a", 0, 0, 0.25], ["Ti", "6b", 0, 0, 0], ["O", "18e", 0.3916, 0, 0.25]], "relaxed_in": "r²SCAN+U (U = 1.7 eV on Mn and 1.4 eV on Ti)", "starting_structure": "a calculated one from the Open Quantum Materials Database"}, "ground_state": {"method": "r²SCAN+U", "program": "dft", "energy_above_hull_meV_per_atom": 75, "magnetic_order": "antiferromagnetic"}, "notes_on_the_results": {"notes": ["Two bands of one spin meet at the conduction bottom, to within 5 meV.", "The magnetic cell is twice as large as the crystal's primitive cell. That folds the bands, so the next band can be the same one, brought from another wavevector.", "The remaining notes are on the crystal's structure and ground state.", "The crystal lies 75 meV per atom above another structure of this formula, a measured one (COD 9007384) in space group R-3.", "In its magnetic order, a distortion strains the crystal by up to 0.2% and shifts atoms by up to 0.02 Å, which is averaged out in the structure that is given."], "on_the_method": {"known_error": "We have no test on magnets or on bands as narrow as its holes', whose masses depend strongly on the functional and the U, and whose real carriers often hop as small polarons."}}, "run_times": {"this_property": ["r²SCAN+U single point with band energies, 7 runs (20 atoms, 216 k-points, spin-polarised): from 14 s (bands at 1 k-point) to 85 s (bands at 320 k-points) on 16 vCPUs (Intel Xeon), summing to 5.5 min.", "BoltzTraP2, band interpolation and Boltzmann transport (20 atoms, 16 bands, 618 irreducible k-points): 35 s on 4 vCPUs (Intel Xeon).", "Together these used 90 vCPU-minutes."]}}